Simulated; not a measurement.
{"material": "bilayer 1T′-MoTe₂", "family": "van der Waals bilayers", "design": {"layer": "1T'-MoTe2"}, "joint": "bilayer 1T′-MoTe₂", "method": "Two layers in vacuum, at 0 K, with their atoms and lattice relaxed in r²SCAN+rVV10 (PAW, 500 eV, and 700 eV for the lattice). They are also pressed up to 1.2 Å closer and relaxed again, and the lower minimum is kept. Stiffnesses are those between the layers' centres of mass, with each plane of atoms free to move as a whole, and that for shear is the mean of two directions. The parted layers keep the joint's lattice. Where a crystal has two unlike gaps that alternate, only one is calculated. Band gaps are found on a k-mesh, where any spin–orbit shift is r²SCAN's, and any shift to HSE06 is interpolated from a mesh that may be coarser. Energies and forces have no spin–orbit coupling or dipole correction. No other stacking, magnetic order or charge-density wave is sought.", "check_against_measurements": {"summary": "Against the shear modes of few-layer graphene, hBN and 18 stacks of chalcogenides, measured by Raman scattering or pump and probe, the mean shear stiffness was 38% off in a change between two of them, and it met the check's bar only without Bi₂Te₃ (Zhao et al., 2014), which had been set aside beforehand. It was too low in every case, and by 26 to 62% in the tellurides, among them MnBi₂Te₄ (Bartram et al., 2022), the only magnet or ternary, and one crystal's softer direction was threefold off (Froehlicher et al., 2017). Against breathing modes the normal stiffness was too low in 17 of 20 crystals, and most of its error is from Bi₂Te₃ and MnBi₂Te₄, whose measurements others contradict. The gap was 0.15 Å wider on average than 26 bulk crystals' (Crystallography Open Database), or 0.08 Å without the four whose outermost atoms are pnictogens. The work of separation missed its bar, and at 0.19 J/m² off in a change did no better than predicting none.", "properties": {"shear stiffness": {"bar": "met", "least_change_taken_as_resolved": "40%"}, "normal stiffness": {"bar": "missed, with an error in a change of 76% on all 20 crystals, against a bar of 28%, and 104% for predicting no change", "least_change_taken_as_resolved": "80%"}, "gap between the layers": {"bar": "missed, with an error in a change of 0.33 Å, against a bar of 0.15, and 0.64 for predicting no change", "least_change_taken_as_resolved": "0.35 Å"}}, "failed": {"work of separation": "an error in a change of 0.19 J/m², against a bar of 0.10 and 0.19 for predicting no change"}}, "start": "The layers began as they lie in a measured crystal (the Crystallography Open Database's entry 2310356; Acta Crystallographica 20, 268, 1966). Their gap began at 2.81 Å. Once relaxed, they were pressed 1.2 Å closer and relaxed again, which led to the same energy, within 0.002 J/m².", "spins": "The calculation has no spin polarisation.", "k_mesh": [16, 9], "values": {"normal_stiffness_GPa_per_nm": 44.1, "breathing_mode_per_cm": 21.6, "breathing_mode_share_of_rigid_motion": 1.0, "shear_stiffness_GPa_per_nm": 15.3, "shear_modes_per_cm": [5.0, 17.3], "gap_between_outermost_nuclei_angstrom": 3.045, "nearest_atoms": "Te–Te", "nearest_distance_angstrom": 4.05, "work_of_separation_J_per_m2": 0.33, "rigid_pull_angstrom_and_J_per_m2": [[-0.3605, 0.0397], [-0.1805, 0.0088], [-0.0005, 0.0], [0.1795, 0.0066], [0.3595, 0.023], [0.5395, 0.0448], [0.7195, 0.0691], [0.8995, 0.0938], [1.0795, 0.1177]], "one_layer_as_it_lies_in_the_joint": {"method": "HSE06 plus r²SCAN's spin–orbit shift", "band_gap_eV": 0}, "bilayer": {"method": "HSE06 plus r²SCAN's spin–orbit shift", "band_gap_eV": 0}}, "structure_before_relaxing": {"lattice_angstrom": [[3.469, 0.0, 0.0], [0.0, 6.33, 0.0], [0.0, 0.0, 25.92]], "symbols": ["Te", "Mo", "Mo", "Te", "Te", "Te", "Te", "Mo", "Mo", "Te", "Te", "Te"], "positions_angstrom": [[0.867, 3.192, 7.45], [0.867, 1.534, 9.593], [2.602, 3.849, 9.41], [2.602, 2.192, 11.554], [2.602, 6.312, 8.057], [0.867, 5.401, 10.947], [2.602, 2.681, 17.861], [2.602, 0.206, 16.518], [0.867, 4.23, 16.313], [0.867, 1.755, 14.971], [0.867, 5.857, 18.47], [2.602, 4.91, 14.361]], "layer": [0, 0, 0, 0, 0, 0, 1, 1, 1, 1, 1, 1]}, "structure": {"lattice_angstrom": [[3.4698, 0.0, 0.0], [0.0, 6.3222, 0.0], [0.0, 0.0, 25.92]], "symbols": ["Te", "Mo", "Mo", "Te", "Te", "Te", "Te", "Mo", "Mo", "Te", "Te", "Te"], "positions_angstrom": [[0.867, 3.148, 7.331], [0.867, 1.502, 9.477], [2.602, 3.787, 9.287], [2.602, 2.139, 11.437], [2.602, 6.256, 7.906], [0.867, 5.356, 10.845], [2.602, 2.712, 18.014], [2.602, 0.24, 16.636], [0.867, 4.278, 16.44], [0.867, 1.805, 15.077], [0.867, 5.92, 18.59], [2.602, 4.925, 14.482]], "layer": [0, 0, 0, 0, 0, 0, 1, 1, 1, 1, 1, 1]}, "run_times": ["r²SCAN+rVV10 relaxation of the lattice in the DFT code, 2 runs (12 atoms): 421 to 452 s each on 16 vCPUs (AMD EPYC, Intel Xeon).", "r²SCAN+rVV10 relaxation (12 atoms): 33 s on 16 vCPUs (AMD EPYC).", "r²SCAN+rVV10 relaxation, 2 runs (6 atoms): 72 to 125 s each on 4 vCPUs (AMD EPYC).", "r²SCAN+rVV10 single points, 7 runs (12 atoms): 18 to 366 s each on 16 vCPUs (AMD EPYC, Intel Xeon).", "r²SCAN+rVV10 band edges, 4 runs (6 to 12 atoms): 7 to 79 s each on 16 vCPUs (AMD EPYC, Intel Xeon).", "r²SCAN spin–orbit band edges, 2 runs (6 to 12 atoms): 73 to 354 s each on 16 vCPUs (AMD EPYC).", "HSE06 band edges, 2 runs (6 to 12 atoms): 79 to 216 s each on 16 vCPUs (AMD EPYC)."]}